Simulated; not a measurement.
{"formula": "Ce6Ni6P17", "space_group": "I-43m", "property": "orbital make-up of the electronic states", "method": {"name": "r²SCAN, with Löwdin's projections of the states", "program": "our DFT code", "known_error": "In our tests on 61 crystals, our DFT code and VASP agreed within 0.05 eV on a centre and 1 point on a share nine times in ten, but another choice of orbitals often changes a share by 10 to 60% of itself, and typically moves a centre by 0.1 eV, or by 0.3 for an early metal's d and 0.7 for a metal's p."}, "notes": ["Our DFT code projects the states on free atoms' orbitals, made orthogonal by Löwdin's method, and our own script averages over energy, so counts and shares are approximate.", "A shell's centre is the mean energy of the middle 80% of its filled states, over all its element's atoms, and its marks are the means around their 10% and 90% points. Its count includes its share of the bonds, so a formally empty shell has one too.", "Energies are from the Fermi level, and states are counted down to −12 eV, or −17 for Ce 5d and P 3p. A shell may have gaps between its marks, so its centre is a mean and needn't be a level. Weight in a distant band can pull a mark far out, and the centre too.", "Densities of states are of both spins, and are converged to about 5%, except beside narrow peaks and in dips. Those at the Fermi level are averaged over about 0.1 eV, so beside a steep edge they take in its tail.", "The rest of the states lies in shells that aren't named, such as most elements' outer s, or in no orbital, as between the atoms. Most metals' empty p shells aren't projected on, so their neighbours' counts and shares take in part of that weight.", "The d shell of Ce is wide enough to take in part of the neighbours' states, so its weight in the filled states and at the Fermi level can be too high.", "These states are calculated without spin–orbit coupling, which would split Ce 4f.", "The remaining notes are on the crystal's structure and ground state.", "r²SCAN leaves the 4f electron of trivalent Ce at the Fermi level, which can make an insulator a metal. A partly filled 4f shell has several states in r²SCAN, and a calculation can end in one that is up to 0.1 eV per atom above the lowest.", "r²SCAN can give a metal moments that are too large, or that the real one lacks, and can choose the wrong order."], "caution": "The crystal's structure or ground state is in some doubt; see the notes after the results.", "values": {"filled_shells": {"Ce 5d": {"electrons_per_atom": 2.1, "centre_eV": -3.29, "lower_mark_eV": -9.7, "upper_mark_eV": -0.7}, "Ce 4f": {"electrons_per_atom": 1.2, "centre_eV": -0.31, "lower_mark_eV": -2.0, "upper_mark_eV": -0.1}, "Ni 3d": {"electrons_per_atom": 8.8, "centre_eV": -2.47, "lower_mark_eV": -4.3, "upper_mark_eV": -1.1}, "P 3p": {"electrons_per_atom": 3.5, "centre_eV": -3.96, "lower_mark_eV": -8.3, "upper_mark_eV": -1.3}}, "states_at_the_fermi_level_per_eV_per_atom": 0.42, "mean_states_per_eV_per_atom_in_ranges_from_the_fermi_level": {"−1.5 to 0 eV": 0.63, "−0.3 to 0 eV": 0.83, "0 to 0.3 eV": 0.18, "0 to 1.5 eV": 0.96}, "shares_at_the_fermi_level_percent": {"Ce 4f": 68, "Ce 5d": 10, "Ni 3d": 10, "P 3p": 9, "the rest": 4}, "states_at_the_fermi_level_per_eV_per_atom_of_its_element": {"Ce 5d": 0.2, "Ce 4f": 1.36, "Ni 3d": 0.19, "P 3p": 0.063}}, "structure": {"cell": {"a": 10.101}, "sites": [["Ce", "12e", 0.2896, 0, 0], ["Ni", "12d", 0.25, 0.5, 0], ["P", "2a", 0, 0, 0], ["P", "8c", 0.213, 0.213, 0.213], ["P", "24g", 0.2001, 0.2001, 0.4323]], "relaxed_in": "r²SCAN", "starting_structure": "a calculated one from the Materials Project"}, "ground_state": {"method": "r²SCAN", "program": "our DFT code", "energy_above_hull_meV_per_atom": 3, "magnetic_order": "ferrimagnetic", "kind_of_order_is_decided_in_this_method": false}, "notes_on_the_results": {"notes": ["Within 1.5 eV of the Fermi level the density of states, per eV and atom and averaged over about 0.1 eV, is highest (3.01) at the upper end of that range. Within 1.5 eV of the Fermi level it is lowest (0.16) at +0.20 eV.", "The remaining notes are on the crystal's structure and ground state.", "The magnetic order is undecided, since the lowest states are too close to rank with confidence."]}, "run_times": {"this_property": ["Our DFT code, r²SCAN single point with density of states, with its SCF unconverged, 2 runs (29 atoms, 9×9×9 k-mesh for the density of states, spin-polarised): 16 min (5×5×5 k-mesh) and 2.3 h (8×8×8 k-mesh) on 16 vCPUs (AMD EPYC).", "Our DFT code, r²SCAN single point with density of states, 2 runs (29 atoms, 9×9×9 k-mesh for the density of states, spin-polarised): 25 min (5×5×5 k-mesh) and 3.6 h (8×8×8 k-mesh) on 32 vCPUs.", "Together these used 168 vCPU-hours."]}}